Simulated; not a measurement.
{"formula": "MgZrN2", "space_group": "I4_1/amd", "property": "point defect", "of": {"defect": "Al on Zr's site"}, "method": {"name": "r²SCAN supercell at one k-point, searched from several starting structures in PBEsol, corrected for its size, and set against HSE06's band edges", "program": "VASP 6.6.1, with our DFT code for the band edges and the permittivity, and pydefect 0.10.1 for the correction", "known_error": "Twenty-four acceptors' levels were 0.26 eV from measured ones on average, and mostly too deep; formation energies were 0.5 eV off for Schottky and Frenkel pairs, nearly all in halides, and a like calculation of neutral oxygen vacancies was 0.8 eV off."}, "notes": ["Charges from +1 to −1 were calculated, in a supercell of 80 atoms whose images lie 10.0 Å apart. There, at one mean-value k-point, away from Γ, VASP relaxed nine defect structures with PBEsol, and then, with r²SCAN, the best at each charge that the defect held. A relaxation stops, often at its first step in the second functional, once it is predicted to gain under 4 meV more in the first or 8 meV in the second, and that gain is counted. One that runs out of steps may have up to 50 meV left. The size correction (after Kumagai and Oba) uses a static permittivity of 42 to 56 by axis.", "N₂ is taken as no richer than at 1000 K and 1 bar, and all else is at 0 K.", "Only the nearest neighbours are listed, so longer bonds may be left out."], "structure": {"origin_choice": 2, "cell": {"a": 4.457, "c": 9.209}, "sites": [["Mg", "4a", 0, 0.75, 0.125], ["Zr", "4b", 0, 0.25, 0.375], ["N", "8e", 0, 0.25, 0.1347]], "relaxed_in": "r²SCAN", "starting_structure": "a calculated one from the Materials Project"}, "values": {"host_band_gap_eV": 1.6, "stable_charges": [0, -1], "transition_levels": [{"charges": "0/-1", "above_valence_band_eV": 0.0, "below_conduction_band_eV": 1.59, "kind": "shallow acceptor"}], "formation_energy_with_fermi_level_at_valence_band_top_eV": {"+1": 3.1, "0": 2.79, "-1": 2.79}, "formation_energy_with_fermi_level_in_mid_gap_eV": 1.99, "growth_for_these_energies": {"favours_the_defect": "most", "chemical_potentials_from_elements_at_0_K_eV": {"Al": -2.23, "Zr": -3.53}, "in_equilibrium_with": ["N₂ gas at 1000 K and 1 bar", "solid Mg₃N₂ from the Materials Project", "solid AlN from the Materials Project"]}}, "ground_state": {"method": "r²SCAN", "program": "our DFT code", "energy_above_hull_meV_per_atom": 0, "magnetic_order": "none"}, "notes_on_the_results": {"notes": ["Aligned by the mean electrostatic potential, HSE06's valence-band top lies 0.53 eV below r²SCAN's, and its conduction-band bottom 0.07 eV above r²SCAN's, whose gap is 1.00 eV with the supercell's settings. Unless it is said below, a deep level stays put while those edges move, so its depth changes by that edge's shift.", "The level (0/−1) is shallow: no deeper state of its hole was found by a search that began in PBEsol, and a hydrogen-like model with a calculated band mass of 0.62 free-electron masses binds it by under 0.01 eV. No positive state was found to be stable in the gap (though the crossing (+1/−1) lies only 0.15 eV inside the valence band).", "At a charge of −1, it has 6 N at 2.09 to 2.20 Å, where Zr had 6 N at 2.22 Å.", "At a charge of +1 it or the atoms near it can rearrange, but the best such structure that was found misses being stable by 0.31 eV where it comes nearest: it has 6 N at 1.94 to 2.28 Å, where Zr had 6 N at 2.22 Å, and lies 0.3 Å off the site, and 2 N atoms have moved 0.7 Å towards the defect's site.", "The remaining notes are on the crystal's structure and ground state.", "At its size, the gap in r²SCAN is typically 20 to 40% too narrow, by our tests, and can be under half the real one."]}, "run_times": {"this_property": ["Our DFT code, r²SCAN single point (8 atoms, 5×5×5 k-mesh): 2 s on 4 vCPUs (AMD EPYC 9R45).", "Our DFT code, HSE06 single point (8 atoms, 147 k-points): 9.7 min on 16 vCPUs (Intel Xeon).", "Our DFT code, r²SCAN single point with band energies (8 atoms, 245 k-points, bands at 4 k-points): 4 s on 4 vCPUs (Intel Xeon 6975P-C).", "Our DFT code, r²SCAN DFPT Γ-point phonons, permittivity and Born charges with their ground state (8 atoms, 245 k-points, 980-point k-mesh for the density and further k-points of its own for the field's response): 32 s on 16 vCPUs (Intel Xeon).", "pydefect, finite-size charge corrections, 10 runs: 2 to 3 s each on 4 vCPUs (AMD EPYC), summing to 25 s.", "Its runs, timed or not, include those on the perfect crystal, and any on an element, but not those behind its hull of competing phases."]}}